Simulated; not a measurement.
{"material": "Si₀.₅Ge₀.₅/Si₀.₀₉₃₇₅Ge₀.₉₀₆₂₅ on Si₀.₉₀₆₂₅Ge₀.₀₉₃₇₅(001)", "family": "junctions of silicon, germanium and tin", "design": {"substrate": "Si0.90625Ge0.09375", "face": "001", "first": "Si0.5Ge0.5", "second": "Si0.09375Ge0.90625"}, "junction": "Si₀.₅Ge₀.₅/Si₀.₀₉₃₇₅Ge₀.₉₀₆₂₅ on Si₀.₉₀₆₂₅Ge₀.₀₉₃₇₅(001)", "substrate": "Si0.90625Ge0.09375", "face": "001", "method": "VASP. Each layer is strained to the substrate's lattice and relaxed in r²SCAN+rVV10. Its band edges are HSE06's, plus the shift that spin–orbit coupling gives the valence edge in r²SCAN. A superlattice of the two, relaxed in r²SCAN, lines them up. An alloy's conduction edge is the centre of its lowest unfolded valley. Its valence edge comes from the centre of its cell's three top levels, split again by the standard three-band formula, with its parents' calculated splitting under this strain and the cell's own strength of spin–orbit coupling.", "check_against_measurements": {"summary": "Against 19 measured junctions on (001), the barrier for holes missed by 0.10 eV on average, which passed narrowly. Most were measured by only one laboratory each, 17 have pure silicon as one side, and only three differ in tin, by up to 10%. The four barriers for electrons all join silicon to alloys with at most 35% germanium, so those in germanium-rich or tin alloys are unchecked, as are junctions of germanium with its tin alloys, the (110) face and the gaps.", "properties": {"barrier for holes": {"bar": "met", "least_change_taken_as_resolved": "0.2 eV"}, "barrier for electrons": {"bar": "missed, with only four measured junctions against the six needed, though those were 0.05 eV off on average", "least_change_taken_as_resolved": "0.2 eV"}}}, "limits": "The atoms are at rest and the interfaces abrupt. Each layer is taken as coherent and uniform, whether or not it could be grown so. This method's gaps are mostly too small, by up to about 0.3 eV in cubic III–V compounds, 0.5 in cubic II–VI ones and 0.9 in ZnO, so it can close a narrow gap that is really open. Against the centre of the top levels in cells of 256 atoms, in r²SCAN without spin–orbit coupling, an alloy's valence edge was mostly within 0.04 eV, but up to 0.12 too low in alloys of very unlike anions, whose highest, partly localised level lay up to 0.18 above it. The small cell also mixes the valleys, so the conduction edge can lie 0.3 eV above the cell's lowest level, and is then uncertain by about 0.1.", "definition": "A barrier is the step in energy that a carrier meets in passing from the first layer into the second, as the mean of the superlattice's two interfaces. For electrons it is the second layer's conduction edge less the first's, and for holes the first layer's valence edge less the second's.", "barriers_eV": {"HSE06": {"electrons": 0.164, "holes": -0.401}, "HSE06 with spin–orbit coupling": {"electrons": 0.164, "holes": -0.432}}, "alignment_as_calculated": "of type II, with electrons in the first layer and holes in the second, whose edges lie 0.39 eV apart, though its smaller barrier is near enough to zero for the method's error to change the type", "first_layer": {"material": "Si0.5Ge0.5", "cell": "one special quasirandom structure of 32 atoms", "unstrained_a_by_Vegards_law_A": 5.541, "mean_strain_in_plane_percent": -1.61, "strain_along_growth_axis_percent": 0.93, "mean_tensile_stress_in_plane_GPa": -2.5, "mean_bond_lengths_A": {"Ge–Ge": 2.423, "Si–Ge": 2.38, "Si–Si": 2.343}, "band_gap_eV": {"HSE06": 0.885, "HSE06 with spin–orbit coupling": 0.826}, "HSE06_valleys_above_conduction_edge_eV": {"Δ": [0.0, 0.0, 0.21], "X": [0.16, 0.16, 0.32], "L": [0.58, 0.58, 0.57, 0.57], "Γ": [1.77]}, "splitting_of_top_two_valence_bands_from_its_parents_under_this_strain_eV": 0.085, "small_cells_own_highest_level_above_the_valence_edge_eV": 0.002, "structure_before_relaxing": {"cell_A": [[7.71, 0.0, 0.0], [0.0, 7.71, 0.0], [0.0, 0.0, 11.252]], "symbols": ["Ge", "Si", "Ge", "Ge", "Ge", "Ge", "Si", "Ge", "Si", "Si", "Si", "Ge", "Si", "Ge", "Ge", "Ge", "Ge", "Si", "Si", "Si", "Ge", "Ge", "Ge", "Si", "Si", "Si", "Ge", "Si", "Si", "Ge", "Si", "Si"], "positions_A": [[0.0, 0.0, 0.703], [1.928, 0.0, 2.11], [1.928, 1.928, 3.516], [0.0, 1.928, 4.923], [0.0, 0.0, 6.329], [1.928, 0.0, 7.736], [1.928, 1.928, 9.142], [0.0, 1.928, 10.549], [0.0, 3.855, 0.703], [1.928, 3.855, 2.11], [1.928, 5.783, 3.516], [0.0, 5.783, 4.923], [0.0, 3.855, 6.329], [1.928, 3.855, 7.736], [1.928, 5.783, 9.142], [0.0, 5.783, 10.549], [3.855, 0.0, 0.703], [5.783, 0.0, 2.11], [5.783, 1.928, 3.516], [3.855, 1.928, 4.923], [3.855, 0.0, 6.329], [5.783, 0.0, 7.736], [5.783, 1.928, 9.142], [3.855, 1.928, 10.549], [3.855, 3.855, 0.703], [5.783, 3.855, 2.11], [5.783, 5.783, 3.516], [3.855, 5.783, 4.923], [3.855, 3.855, 6.329], [5.783, 3.855, 7.736], [5.783, 5.783, 9.142], [3.855, 5.783, 10.549]]}, "structure_after_relaxing": {"cell_A": [[7.71, 0.0, 0.0], [0.0, 7.71, 0.0], [0.0, 0.0, 11.185]], "symbols": ["Ge", "Si", "Ge", "Ge", "Ge", "Ge", "Si", "Ge", "Si", "Si", "Si", "Ge", "Si", "Ge", "Ge", "Ge", "Ge", "Si", "Si", "Si", "Ge", "Ge", "Ge", "Si", "Si", "Si", "Ge", "Si", "Si", "Ge", "Si", "Si"], "positions_A": [[0.0, -0.0, 0.756], [1.945, -0.028, 2.124], [1.958, 1.942, 3.469], [-0.03, 1.958, 4.872], [0.0, -0.0, 6.295], [1.945, 0.031, 7.719], [1.957, 1.946, 9.114], [0.031, 1.958, 10.509], [0.0, 3.855, 0.751], [1.942, 3.882, 2.071], [1.958, 5.767, 3.47], [0.03, 5.752, 4.872], [-0.0, 3.855, 6.292], [1.942, 3.825, 7.66], [1.957, 5.766, 9.114], [-0.031, 5.753, 10.509], [3.855, -0.0, 0.697], [5.766, 0.028, 2.124], [5.752, 1.943, 3.47], [3.882, 1.957, 4.872], [3.855, -0.0, 6.236], [5.765, -0.031, 7.719], [5.753, 1.944, 9.114], [3.827, 1.957, 10.507], [3.855, 3.855, 0.698], [5.768, 3.828, 2.071], [5.753, 5.769, 3.469], [3.828, 5.753, 4.872], [3.855, 3.855, 6.24], [5.768, 3.885, 7.66], [5.753, 5.765, 9.114], [3.883, 5.753, 10.507]]}}, "second_layer": {"material": "Si0.09375Ge0.90625", "cell": "one special quasirandom structure of 32 atoms", "unstrained_a_by_Vegards_law_A": 5.63, "mean_strain_in_plane_percent": -3.16, "strain_along_growth_axis_percent": 2.24, "mean_tensile_stress_in_plane_GPa": -5.2, "mean_bond_lengths_A": {"Ge–Ge": 2.412, "Si–Ge": 2.376, "Si–Si": 2.34}, "band_gap_eV": {"HSE06": 0.648, "HSE06 with spin–orbit coupling": 0.558}, "HSE06_valleys_above_conduction_edge_eV": {"Δ": [0.0, 0.0, 0.5], "L": [0.2, 0.17, 0.18, 0.19], "X": [0.17, 0.18, 0.64], "Γ": [0.78]}, "splitting_of_top_two_valence_bands_from_its_parents_under_this_strain_eV": 0.142, "small_cells_own_highest_level_above_the_valence_edge_eV": 0.002, "structure_before_relaxing": {"cell_A": [[7.71, 0.0, 0.0], [0.0, 7.71, 0.0], [0.0, 0.0, 11.605]], "symbols": ["Si", "Si", "Ge", "Ge", "Ge", "Ge", "Ge", "Ge", "Ge", "Ge", "Ge", "Ge", "Ge", "Ge", "Ge", "Ge", "Ge", "Ge", "Si", "Ge", "Ge", "Ge", "Ge", "Ge", "Ge", "Ge", "Ge", "Ge", "Ge", "Ge", "Ge", "Ge"], "positions_A": [[0.0, 0.0, 0.725], [1.928, 0.0, 2.176], [1.928, 1.928, 3.627], [0.0, 1.928, 5.077], [0.0, 0.0, 6.528], [1.928, 0.0, 7.979], [1.928, 1.928, 9.429], [0.0, 1.928, 10.88], [0.0, 3.855, 0.725], [1.928, 3.855, 2.176], [1.928, 5.783, 3.627], [0.0, 5.783, 5.077], [0.0, 3.855, 6.528], [1.928, 3.855, 7.979], [1.928, 5.783, 9.429], [0.0, 5.783, 10.88], [3.855, 0.0, 0.725], [5.783, 0.0, 2.176], [5.783, 1.928, 3.627], [3.855, 1.928, 5.077], [3.855, 0.0, 6.528], [5.783, 0.0, 7.979], [5.783, 1.928, 9.429], [3.855, 1.928, 10.88], [3.855, 3.855, 0.725], [5.783, 3.855, 2.176], [5.783, 5.783, 3.627], [3.855, 5.783, 5.077], [3.855, 3.855, 6.528], [5.783, 3.855, 7.979], [5.783, 5.783, 9.429], [3.855, 5.783, 10.88]]}, "structure_after_relaxing": {"cell_A": [[7.71, 0.0, 0.0], [0.0, 7.71, 0.0], [0.0, 0.0, 11.512]], "symbols": ["Si", "Si", "Ge", "Ge", "Ge", "Ge", "Ge", "Ge", "Ge", "Ge", "Ge", "Ge", "Ge", "Ge", "Ge", "Ge", "Ge", "Ge", "Si", "Ge", "Ge", "Ge", "Ge", "Ge", "Ge", "Ge", "Ge", "Ge", "Ge", "Ge", "Ge", "Ge"], "positions_A": [[0.02, 0.004, 0.748], [1.903, 0.001, 2.136], [1.923, 1.897, 3.568], [-0.022, 1.924, 5.007], [-0.003, 0.005, 6.469], [1.927, 0.005, 7.91], [1.923, 1.924, 9.362], [0.004, 1.896, 10.822], [-0.005, 3.852, 0.724], [1.927, 3.856, 2.158], [1.923, 5.815, 3.568], [0.004, 5.786, 5.031], [0.001, 3.85, 6.463], [1.923, 3.851, 7.916], [1.923, 5.786, 9.361], [-0.001, 5.814, 10.828], [3.834, 0.003, 0.748], [5.809, 0.026, 2.16], [5.786, 1.922, 3.593], [3.876, 1.92, 5.002], [3.858, 0.005, 6.47], [5.783, 0.001, 7.913], [5.788, 1.92, 9.365], [3.853, 1.923, 10.798], [3.86, 3.852, 0.725], [5.783, 3.828, 2.183], [5.785, 5.786, 3.593], [3.849, 5.79, 5.026], [3.854, 3.85, 6.464], [5.787, 3.855, 7.919], [5.788, 5.791, 9.364], [3.857, 5.788, 10.803]]}}, "superlattice_before_relaxing": {"cell_A": [[7.71, 0.0, 0.0], [0.0, 7.71, 0.0], [0.0, 0.0, 34.046]], "symbols": ["Ge", "Si", "Ge", "Ge", "Ge", "Ge", "Si", "Ge", "Si", "Si", "Si", "Ge", "Si", "Ge", "Ge", "Ge", "Ge", "Si", "Si", "Si", "Ge", "Ge", "Ge", "Si", "Si", "Si", "Ge", "Si", "Si", "Ge", "Si", "Si", "Ge", "Si", "Ge", "Ge", "Si", "Si", "Si", "Ge", "Ge", "Si", "Si", "Si", "Si", "Si", "Ge", "Si", "Si", "Si", "Ge", "Ge", "Ge", "Ge", "Ge", "Ge", "Ge", "Ge", "Ge", "Ge", "Ge", "Ge", "Ge", "Ge", "Ge", "Ge", "Si", "Ge", "Ge", "Ge", "Ge", "Ge", "Ge", "Ge", "Ge", "Ge", "Ge", "Ge", "Ge", "Ge", "Si", "Si", "Ge", "Ge", "Ge", "Ge", "Ge", "Ge", "Ge", "Ge", "Si", "Ge", "Ge", "Ge", "Ge", "Ge"], "positions_A": [[7.71, 7.71, 0.756], [1.945, 7.683, 2.124], [1.958, 1.942, 3.469], [7.68, 1.958, 4.872], [7.71, 7.71, 6.295], [1.945, 0.031, 7.719], [1.957, 1.946, 9.114], [0.031, 1.958, 10.509], [7.71, 3.855, 0.751], [1.942, 3.882, 2.071], [1.958, 5.767, 3.47], [0.03, 5.752, 4.872], [7.71, 3.855, 6.292], [1.942, 3.825, 7.66], [1.957, 5.766, 9.114], [7.679, 5.753, 10.509], [3.855, 7.71, 0.697], [5.766, 0.028, 2.124], [5.752, 1.943, 3.47], [3.882, 1.957, 4.872], [3.855, 7.71, 6.236], [5.765, 7.679, 7.719], [5.753, 1.944, 9.114], [3.827, 1.957, 10.507], [3.855, 3.855, 0.698], [5.768, 3.828, 2.071], [5.753, 5.769, 3.469], [3.828, 5.753, 4.872], [3.855, 3.855, 6.24], [5.768, 3.885, 7.66], [5.753, 5.765, 9.114], [3.883, 5.753, 10.507], [7.71, 7.71, 11.941], [1.945, 7.683, 13.309], [1.958, 1.942, 14.654], [7.68, 1.958, 16.057], [7.71, 3.855, 11.936], [1.942, 3.882, 13.256], [1.958, 5.767, 14.655], [0.03, 5.752, 16.057], [3.855, 7.71, 11.882], [5.766, 0.028, 13.309], [5.752, 1.943, 14.655], [3.882, 1.957, 16.057], [3.855, 3.855, 11.883], [5.768, 3.828, 13.256], [5.753, 5.769, 14.654], [3.828, 5.753, 16.057], [0.02, 0.004, 17.525], [1.903, 0.001, 18.914], [1.923, 1.897, 20.346], [7.688, 1.924, 21.785], [7.708, 0.005, 23.247], [1.927, 0.005, 24.688], [1.923, 1.924, 26.139], [0.004, 1.896, 27.6], [7.705, 3.852, 17.502], [1.927, 3.856, 18.936], [1.923, 5.815, 20.346], [0.004, 5.786, 21.809], [0.001, 3.85, 23.241], [1.923, 3.851, 24.693], [1.923, 5.786, 26.138], [7.71, 5.814, 27.605], [3.834, 0.003, 17.526], [5.809, 0.026, 18.938], [5.786, 1.922, 20.37], [3.876, 1.92, 21.779], [3.858, 0.005, 23.248], [5.783, 0.001, 24.691], [5.788, 1.92, 26.143], [3.853, 1.923, 27.576], [3.86, 3.852, 17.503], [5.783, 3.828, 18.96], [5.785, 5.786, 20.371], [3.849, 5.79, 21.804], [3.854, 3.85, 23.242], [5.787, 3.855, 24.697], [5.788, 5.791, 26.142], [3.857, 5.788, 27.581], [0.02, 0.004, 29.038], [1.903, 0.001, 30.426], [1.923, 1.897, 31.858], [7.688, 1.924, 33.297], [7.705, 3.852, 29.014], [1.927, 3.856, 30.448], [1.923, 5.815, 31.858], [0.004, 5.786, 33.321], [3.834, 0.003, 29.038], [5.809, 0.026, 30.45], [5.786, 1.922, 31.883], [3.876, 1.92, 33.292], [3.86, 3.852, 29.015], [5.783, 3.828, 30.473], [5.785, 5.786, 31.883], [3.849, 5.79, 33.316]]}, "superlattice_after_relaxing": {"cell_A": [[7.71, 0.0, 0.0], [0.0, 7.71, 0.0], [0.0, 0.0, 34.046]], "symbols": ["Ge", "Si", "Ge", "Ge", "Ge", "Ge", "Si", "Ge", "Si", "Si", "Si", "Ge", "Si", "Ge", "Ge", "Ge", "Ge", "Si", "Si", "Si", "Ge", "Ge", "Ge", "Si", "Si", "Si", "Ge", "Si", "Si", "Ge", "Si", "Si", "Ge", "Si", "Ge", "Ge", "Si", "Si", "Si", "Ge", "Ge", "Si", "Si", "Si", "Si", "Si", "Ge", "Si", "Si", "Si", "Ge", "Ge", "Ge", "Ge", "Ge", "Ge", "Ge", "Ge", "Ge", "Ge", "Ge", "Ge", "Ge", "Ge", "Ge", "Ge", "Si", "Ge", "Ge", "Ge", "Ge", "Ge", "Ge", "Ge", "Ge", "Ge", "Ge", "Ge", "Ge", "Ge", "Si", "Si", "Ge", "Ge", "Ge", "Ge", "Ge", "Ge", "Ge", "Ge", "Si", "Ge", "Ge", "Ge", "Ge", "Ge"], "positions_A": [[7.706, 7.716, 0.743], [1.936, 7.695, 2.12], [1.953, 1.945, 3.472], [7.675, 1.962, 4.871], [7.71, 7.709, 6.293], [1.946, 0.032, 7.722], [1.959, 1.949, 9.12], [0.032, 1.962, 10.517], [7.713, 3.848, 0.712], [1.938, 3.868, 2.05], [1.954, 5.763, 3.447], [0.035, 5.749, 4.866], [7.711, 3.856, 6.292], [1.943, 3.824, 7.66], [1.958, 5.763, 9.119], [7.678, 5.748, 10.516], [3.858, 7.716, 0.722], [5.774, 0.023, 2.127], [5.756, 1.949, 3.456], [3.885, 1.96, 4.863], [3.855, 7.709, 6.229], [5.764, 7.678, 7.721], [5.753, 1.947, 9.118], [3.828, 1.964, 10.517], [3.852, 3.848, 0.682], [5.772, 3.832, 2.046], [5.757, 5.762, 3.465], [3.823, 5.751, 4.858], [3.854, 3.856, 6.234], [5.767, 3.888, 7.659], [5.751, 5.762, 9.119], [3.883, 5.747, 10.516], [7.712, 7.71, 11.942], [1.947, 7.678, 13.306], [1.957, 1.93, 14.656], [7.691, 1.899, 16.074], [7.709, 3.856, 11.954], [1.938, 3.888, 13.281], [1.956, 5.78, 14.68], [0.022, 5.812, 16.084], [3.855, 7.71, 11.88], [5.764, 0.03, 13.302], [5.756, 1.924, 14.675], [3.874, 1.926, 16.062], [3.857, 3.856, 11.909], [5.773, 3.826, 13.289], [5.755, 5.788, 14.665], [3.836, 5.784, 16.071], [0.02, 0.005, 17.512], [1.912, 0.008, 18.887], [1.929, 1.895, 20.331], [7.685, 1.923, 21.764], [7.707, 0.005, 23.233], [1.926, 0.005, 24.683], [1.923, 1.922, 26.141], [0.004, 1.894, 27.606], [7.705, 3.851, 17.498], [1.937, 3.849, 18.915], [1.929, 5.817, 20.32], [0.007, 5.787, 21.787], [0.001, 3.85, 23.228], [1.922, 3.85, 24.69], [1.923, 5.788, 26.14], [7.709, 5.816, 27.611], [3.834, 0.005, 17.471], [5.801, 0.022, 18.912], [5.78, 1.921, 20.346], [3.879, 1.919, 21.769], [3.858, 0.005, 23.241], [5.784, -0.0, 24.686], [5.788, 1.918, 26.145], [3.852, 1.921, 27.585], [3.86, 3.851, 17.455], [5.772, 3.832, 18.94], [5.78, 5.788, 20.355], [3.847, 5.791, 21.793], [3.854, 3.85, 23.234], [5.788, 3.855, 24.694], [5.788, 5.792, 26.143], [3.857, 5.789, 27.589], [0.021, 0.003, 29.05], [1.899, -0.002, 30.445], [1.919, 1.9, 31.87], [7.694, 1.945, 33.329], [7.705, 3.852, 29.02], [1.924, 3.858, 30.458], [1.919, 5.811, 31.882], [-0.0, 5.765, 33.356], [3.834, 0.003, 29.056], [5.814, 0.028, 30.471], [5.791, 1.926, 31.906], [3.87, 1.939, 33.305], [3.861, 3.852, 29.025], [5.786, 3.825, 30.484], [5.79, 5.783, 31.898], [3.854, 5.771, 33.332]]}, "run_times": ["r²SCAN+rVV10 relaxation of a strained layer in VASP, 2 runs (32 atoms): 1,389 to 1,440 s each on 16 vCPUs (AMD EPYC).", "r²SCAN and HSE06 levels of a strained layer in VASP, 2 runs (32 atoms): 1,298 to 5,370 s each on 16 vCPUs (AMD EPYC).", "r²SCAN levels of a strained layer, without and with spin–orbit coupling, in VASP, 2 runs (32 atoms): 473 to 1,000 s each on 16 vCPUs (AMD EPYC, Intel Xeon).", "r²SCAN relaxation of the superlattice in VASP (96 atoms): 4,279 s on 60 vCPUs (AMD EPYC)."]}